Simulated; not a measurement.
{"formula": "RbNa2ZrF8", "space_group": "P2/m", "property": "relaxed structure and formation energy", "method": {"name": "r²SCAN", "program": "dft", "known_error": "On oxides and halides in our tests, it missed measured formation enthalpies by 0.07 eV per atom and volumes by 1% on average. Its competing phases and elements may have used any of our builds. Put on one zero, their energies agreed within 0.13 meV per atom in nine of ten, but about one magnetic run in fifty ended in another state."}, "notes": ["The hull is built from a list of measured and predicted phases of these elements, in the same method. Most of those were relaxed by a learned potential and then loosely by DFT, which in a few left the potential's cell as it was.", "In our tests the cohesive energies of 22 transition metals missed by 0.4 eV per atom on average, and a compound carries its elements' errors in proportion.", "A label such as F1 counts that element's sites, in the structure's order.", "The formation energy is relative to bcc Rb, bcc Na, ω-Zr (lower in r²SCAN than its usual form) and F₂ molecules.", "Our list of phases has no other structure of this formula, so none was compared.", "Its gap is called direct or indirect in the zone of the magnetic cell, which is twice as large as the crystal's primitive cell and folds its bands.", "Where the moments lie on non-metals, the gap in r²SCAN can be far narrower than a hybrid functional's.", "r²SCAN can choose the wrong magnetic order, or give one to a crystal that really has none."], "values": {"formation_energy_eV_per_atom": -3.214, "energy_above_hull_meV_per_atom": 40, "cohesive_energy_eV_per_atom": 4.52, "band_gap_eV": 2.55, "gap_is_direct": false, "least_direct_gap_eV": 2.56, "density_g_per_cm3": 3.13, "volume_Å3_per_atom": 16.55, "magnetic_order": "antiferromagnetic", "kind_of_order_is_decided_in_this_method": true, "net_moment_μB_per_formula_unit": 0.0, "dimensions_of_bonding": 3, "is_polar": false, "nearest_neighbours_Å": {"F–F": 1.95, "Zr–F": 2.02, "Na–F": 2.24, "Rb–F": 2.79}, "neighbours": {"Rb": "8 F (4 at 2.79, 2 at 2.81 and 2 at 3.14 Å)", "Na": "6 F (2 at 2.24, 2 at 2.33 and 2 at 2.38 Å)", "Zr": "6 F at 2.02 Å [ZrF₆ octahedron, angles 86 to 94°]", "F1": "1 F at 1.95 Å, 2 Na at 2.38 Å and 2 Rb at 2.81 and 3.14 Å", "F2": "1 Zr at 2.02 Å and 2 Na at 2.33 Å", "F3": "1 Zr at 2.02 Å, 1 Na at 2.24 Å and 1 Rb at 2.79 Å"}, "shortest_distances_of_other_pairs_Å": {"Na–Na": 3.45, "Rb–Zr": 3.9, "Na–Zr": 3.96}, "lowest_mixture_of_other_formulas": [{"formula": "Na5Zr2F13", "space_group": "C2/m", "share_of_atoms": 0.625, "formation_energy_eV_per_atom": -3.587, "structure_is_from": "the Materials Project"}, {"formula": "Rb2ZrF6", "space_group": "C2/c", "share_of_atoms": 0.188, "formation_energy_eV_per_atom": -3.681, "structure_is_by_analogy": true}, {"formula": "RbF3", "space_group": "R-3m", "share_of_atoms": 0.167, "formation_energy_eV_per_atom": -1.562, "structure_is_from": "our own calculations"}, {"formula": "NaF", "space_group": "Fm-3m", "share_of_atoms": 0.021, "formation_energy_eV_per_atom": -2.951, "structure_is_from": "the Materials Project"}], "energy_above_that_mixture_meV_per_atom": 40}, "structure": {"cell": {"a": 5.011, "b": 7.798, "c": 5.082, "beta": 90.29}, "sites": [["Rb", "1a", 0, 0, 0], ["Na", "2l", 0.5, 0.2787, 0.5], ["Zr", "1b", 0, 0.5, 0], ["F", "2m", 0.3088, 0, 0.4636], ["F", "2n", 0.2543, 0.5, 0.3104], ["F", "4o", 0.218, 0.3114, 0.8358]], "relaxed_in": "r²SCAN", "before_relaxation": {"source": "a calculated one from the Alexandria database", "space_group": "P-1", "cell": {"a": 5.083, "b": 5.265, "c": 7.868, "alpha": 89.77, "beta": 89.44, "gamma": 89.85}, "sites": [["Rb", "1a", 0, 0, 0], ["Na", "2i", 0.4994, 0.4997, 0.7164], ["Zr", "1b", 0, 0, 0.5], ["F", "2i", 0.2093, 0.8273, 0.689], ["F", "2i", 0.2141, 0.8317, 0.3098], ["F", "2i", 0.2602, 0.2969, 0.5009], ["F", "2i", 0.3163, 0.4416, 0.0018]]}}, "notes_on_the_results": {"notes": ["DFT reaches this structure both by itself and after a learned potential has taken the relaxation's first steps. No distortion of lower symmetry was looked for, except any that an order of spins or orbitals brings, so the crystal may be unstable against one.", "The crystal's relaxation began in space group P-1 with 12 atoms in the primitive cell, and ended within 0.03 Å of the higher symmetry of space group P2/m.", "Through its 6 F, Na shares edges with 2 Na, and corners with 4 Zr. Through its 6 F, Zr shares corners with 8 Na. That count leaves out Rb.", "The Rb₂ZrF₆ in the mixture lies 5 meV per atom below a measured form, which is in space group P-3m1 (COD 1534286)."]}, "run_times": {"relaxation_and_ground_state": ["The learned potential PET-MAD, first guess at the structure, which DFT may not use (12 atoms): 10 s on 4 vCPUs (AMD EPYC).", "r²SCAN single point, 5 runs (12 atoms): from 8 s (60 k-points, light settings) to 44 s (48 k-points, spin-polarised) on 4 vCPUs (Intel Xeon), summing to 2.0 min.", "r²SCAN single point, 8 runs (24 atoms, spin-polarised, light settings): from 5 s (30 k-points) to 25 s (32 k-points) on 16 vCPUs, summing to 1.9 min.", "r²SCAN relaxation, 7 runs (spin-polarised): from 10 s (12 atoms, 48 k-points, 8 steps) to 50 s (24 atoms, 96 k-points, 2 steps) on 16 vCPUs, summing to 2.4 min.", "r²SCAN single point (12 atoms, 60 k-points, spin-polarised, light settings): 1.8 min on 4 vCPUs (Intel Xeon).", "r²SCAN single point, 6 runs (24 atoms, spin-polarised, light settings): from 14 s to 35 s (both of those: 32 k-points) on 16 vCPUs, summing to 2.5 min.", "r²SCAN single point with band energies, 2 runs (24 atoms, 96 k-points, spin-polarised): 20 s (bands at 69 k-points) and 56 s (bands at 68 k-points) on 16 vCPUs.", "Together these used 2.4 vCPU-hours."]}}